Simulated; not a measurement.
{"formula": "MoSi2", "space_group": "P6_222", "property": "band gap under pressure", "method": {"name": "r²SCAN, from cells of slightly less and more volume with the shape and atoms relaxed, at 0 K", "program": "dft", "known_error": "In our tests of r²SCAN on nine mostly stiff crystals without moments, the gap's dE/d ln V was on average 1.0 eV from the measured one and its dE/dP 7 meV per GPa, though a soft crystal's error per GPa can be many times that."}, "notes": ["The remaining notes are on the crystal's structure and ground state.", "A real form can lie above another if it is made at high pressure or temperature. DFT can also misrank two forms, as r²SCAN puts rutile above anatase, and hcp Co above bcc.", "In an intermetallic compound, boride, carbide or silicide of a transition metal, the gap in r²SCAN can be too wide as well as too narrow."], "caution": "Some of these results are doubtful; see the notes after them.", "structure": {"cell": {"a": 4.584, "c": 6.577}, "sites": [["Mo", "3c", 0.5, 0, 0], ["Si", "6i", 0.1639, 0.3278, 0]], "relaxed_in": "r²SCAN", "starting_structure": "a calculated one from the Materials Project"}, "values": {"gap_slope_with_pressure_meV_per_GPa": -1.9, "gap_slope_with_log_volume_eV": 0.43, "least_direct_gap_slope_with_log_volume_eV": -1.13, "hydrostatic_bulk_modulus_GPa": 221}, "measured": ["Measured on MoSi2 (I4/mmm): bulk modulus 210 GPa.", "Measured on MoSi2 (tetragonal, I4/mmm): bulk modulus 188.7 GPa (298 K, sample density 5.966 g/cm3, about 95% dense).", "Measured on MoSi2 (tetragonal, I4/mmm): bulk modulus 193.5 GPa (about 96% dense, 6.041 g/cc)."], "ground_state": {"method": "r²SCAN", "program": "dft", "energy_above_hull_meV_per_atom": 30, "band_gap_eV": 0.16, "magnetic_order": "none"}, "notes_on_the_results": {"notes": ["With 1% less and more volume (steps of 0.01 in ln V), and the shape and atoms relaxed, the pressure changes by +2.26 and −2.16 GPa, which is a bulk modulus of 221 GPa. Each 1% of volume changes a by 0.36% and c by 0.29%.", "The r²SCAN gap changes by −4 meV when squeezed and by +4 meV when stretched, so dE/d ln V is 0.43 eV and dE/dP is −1.9 meV per GPa.", "The least direct gap changes by +11 meV when squeezed and by −11 meV when stretched, so its dE/d ln V is −1.13 eV and its dE/dP is 5.1 meV per GPa.", "A slope of under 1 eV in the volume is within the method's error, so even its sign is unsure.", "The remaining notes are on the crystal's structure and ground state.", "The crystal lies 30 meV per atom above another structure of this formula, a measured one (COD 1010282) in space group I4/mmm."]}, "run_times": {"this_property": ["r²SCAN relaxation in a fixed cell, 5 runs (9 atoms, 384 k-points): from 16 s (1 step) to 32 s (2 steps) on 4 vCPUs, summing to 1.8 min.", "r²SCAN single point with band energies, 2 runs (9 atoms, 245 k-points, bands at 95 k-points): 10 to 11 s each on 4 vCPUs (AMD EPYC).", "Together these used 8.5 vCPU-minutes."]}}